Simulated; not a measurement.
{"formula": "V2ZnAl", "space_group": "P4/mmm", "property": "electric field gradients and quadrupole couplings", "method": {"name": "r²SCAN", "program": "dft", "known_error": "In our tests on 74 crystals, none a known magnet or with a U, 83 quadrupole couplings lay typically 10% from the measured ones, but small ones can be far off, and in four salts with nearly degenerate d orbitals Fe's Mössbauer splittings were mostly 1.6 to 3 times too large."}, "notes": ["The gradients are for atoms at rest. Vzz is the tensor's principal value of largest size. A coupling is the size of eQVzz/h, for the isotope's tabulated quadrupole moment Q (Stone, IAEA, INDC(NDS)-0833, 2021).", "The gradients are those of the magnetic state, whose order, uneven filling of the orbitals or slight distortion can give a site a gradient or an asymmetry that the structure's symmetry forbids. Where it makes a site's atoms differ, the largest is given. An NQR line leaves out the hyperfine field of that order, which would split it.", "The remaining notes are on the crystal's structure and ground state.", "r²SCAN can give a metal moments that are too large, or that the real one lacks, and can choose the wrong order.", "r²SCAN's large moments on V made several metals' volumes over 5% too large in our tests."], "caution": "Some of these results are doubtful; see the notes after them.", "values": {"sites": {"V": {"Vzz_1e21_V_per_m2": -0.2, "asymmetry": 0.52, "isotope": "51V", "quadrupole_coupling_size_MHz": 0.256, "highest_NQR_line_MHz": 0.053}, "Zn": {"Vzz_1e21_V_per_m2": -5.78, "asymmetry": 0.0, "isotope": "67Zn", "quadrupole_coupling_size_MHz": 17.1, "highest_NQR_line_MHz": 5.12}, "Al": {"Vzz_1e21_V_per_m2": -2.64, "asymmetry": 0.0, "Vzz_axis": "along c", "isotope": "27Al", "quadrupole_coupling_size_MHz": 9.37, "highest_NQR_line_MHz": 2.81}}}, "structure": {"cell": {"a": 3.736, "c": 4.069}, "sites": [["V", "2e", 0, 0.5, 0.5], ["Zn", "1a", 0, 0, 0], ["Al", "1c", 0.5, 0.5, 0]], "relaxed_in": "r²SCAN", "starting_structure": "a calculated one from the Alexandria database"}, "ground_state": {"method": "r²SCAN", "program": "dft", "energy_above_hull_meV_per_atom": 0, "magnetic_order": "antiferromagnetic"}, "notes_on_the_results": {"notes": ["By Löwdin's projections, Al's p orbital along the axis of Vzz holds 1.03 electrons, and the two across it 0.94 each on average. These counts move charge from anions to cations, so they compare only between sites with like neighbours, and to about 0.03 electron. In our tests an imbalance of under 0.2 electron followed the gradient poorly.", "At V and Zn, a coarser mesh of k-points may change the gradient by up to a quarter, or by 0.04 × 10²¹ V/m² where it is small."]}, "run_times": {"this_property": ["r²SCAN single point with electric field gradients, 2 runs (8 atoms, spin-polarised): 19 s (1,620 k-points) and 26 s (3,388 k-points) on 16 vCPUs (AMD EPYC).", "r²SCAN single point (8 atoms, 768 k-points, spin-polarised): 31 s on 4 vCPUs (AMD EPYC).", "Together these used 14 vCPU-minutes."]}}